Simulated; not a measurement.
{"formula": "Cs2KLuAs2", "space_group": "Ibam", "property": "spin–orbit splittings at the band edges", "method": {"name": "r²SCAN with spin–orbit coupling", "program": "dft", "known_error": "In our tests on 11 semiconductors with no atom heavier than tellurium, r²SCAN's split-off energies were typically 5% under the measured ones (in Carrier and Wei, arXiv:cond-mat/0403409), while its gaps are usually too narrow, and its spin splittings have had only one test against measurement (Sakano et al., arXiv:1205.3005)."}, "notes": ["The bands, and so the gap, were made self-consistent with spin–orbit coupling, with no atom moved.", "The crystal has an inversion, which with time reversal keeps every level twofold, so no band's spins are split.", "Coordinates of k are in the reciprocal axes of the conventional cell.", "The remaining notes are on the crystal's structure and ground state.", "The gap in r²SCAN+rVV10 is typically 20 to 30% too narrow, by our tests."], "structure": {"cell": {"a": 7.663, "b": 16.223, "c": 7.161}, "sites": [["Cs", "8j", 0.2271, 0.1834, 0], ["K", "4a", 0, 0, 0.25], ["Lu", "4b", 0.5, 0, 0.25], ["As", "8j", 0.1959, 0.4073, 0]], "relaxed_in": "r²SCAN+rVV10", "starting_structure": "a guess, made by putting other elements into another crystal's structure, and relaxing or resizing it with learned potentials"}, "values": {"r²SCAN_gap_without_the_coupling_eV": 1.63, "r²SCAN_gap_with_the_coupling_eV": 1.62, "valence_top_at": "near k = (0, 0.5, 0)", "conduction_bottom_at": "Γ", "valence_spin_splitting_meV": 0, "valence_spin_splitting_coefficient_α_eV_Å": 0, "conduction_spin_splitting_meV": 0, "conduction_spin_splitting_coefficient_α_eV_Å": 0}, "ground_state": {"method": "r²SCAN+rVV10", "program": "dft", "energy_above_hull_meV_per_atom": 0, "magnetic_order": "none"}, "notes_on_the_results": {"notes": ["Without the coupling, neither edge is a threefold level that lies clear of the other bands, so no split-off energy is given."]}, "run_times": {"this_property": ["r²SCAN single point, 2 runs (12 atoms): 15 s (24 k-points) and 30 s (96 k-points) on 4 vCPUs (Intel Xeon).", "r²SCAN single point with band energies, 2 runs (12 atoms, 24 k-points): 19 s (bands at 11 k-points) and 33 s (bands at 30 k-points) on 4 vCPUs (Intel Xeon).", "r²SCAN+SOC single point with band energies (12 atoms, 24 k-points, with a search for the band edges over many further k-points): 18 s on 16 vCPUs (AMD EPYC).", "Together these used 11 vCPU-minutes."]}}